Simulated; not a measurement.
{"formula": "Cu8Al2Si", "space_group": "C2/m", "property": "Bader charges", "method": {"name": "r²SCAN, with Bader's analysis of the density", "program": "our DFT code", "known_error": "In our tests on over 100 crystals, our DFT code's and VASP's mean charges of an element differed by 0.01 e in the median, and by about 0.3 e at most, in perchlorates, where our DFT code's match a calculation with all the electrons."}, "notes": ["Sites are numbered by element in the order of the structure's list, and are given only where an element's atoms differ by 0.05 e or more.", "A Bader charge is not an oxidation state: in a salt it's usually smaller, and in an alloy it also counts how the atoms share the space.", "Our own script averages the atoms' charges, and gives any maximum of the density on a bond between two like atoms of a non-metal or metalloid to those atoms.", "Electrons between the atoms, as in an electride, count as an atom's unless the density has a maximum there."], "values": {"mean_charges_e": {"Cu": -0.39, "Al": 1.55, "Si": 0.02}, "charges_of_unlike_sites_e": {"Cu1": -0.47, "Cu2": -0.44, "Cu3": -0.48, "Cu4": -0.17}, "mean_basin_volumes_Å3": {"Cu": 12.9, "Al": 7.5, "Si": 13.4}}, "structure": {"cell": {"a": 12.863, "b": 3.713, "c": 5.785, "beta": 107.32}, "sites": [["Cu", "4i", 0.0907, 0, 0.442], ["Cu", "4i", 0.1763, 0, 0.9072], ["Cu", "4i", 0.3601, 0, 0.8189], ["Cu", "4i", 0.4605, 0, 0.27], ["Al", "4i", 0.281, 0, 0.354], ["Si", "2a", 0, 0, 0]], "relaxed_in": "r²SCAN", "starting_structure": "a calculated one from the Alexandria database"}, "ground_state": {"method": "r²SCAN", "program": "our DFT code", "energy_above_hull_meV_per_atom": 32, "magnetic_order": "none"}, "run_times": {"this_property": ["Our DFT code, r²SCAN single point with Bader charges (11 atoms, 784 k-points): 24 s on 16 vCPUs (AMD EPYC)."]}}